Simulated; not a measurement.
{"formula": "Zn2(AsO4)(OH)", "space_group": "P-1", "property": "dielectric response", "method": {"name": "r²SCAN perturbation theory, at 0 K", "program": "dft"}, "notes": ["Harmonic stretches of bonds to H lie several per cent above the real ones.", "Any group that turns in the real crystal, and would add to the static permittivity, is held here in one orientation.", "The indices and the reflectance, at normal incidence, hold well below the gap and above the vibrations, and the polarisability is by Clausius and Mossotti's relation. A single permittivity is a mean over directions, and the single index and the reflectance follow from the mean electronic permittivity. The principal indices are listed lowest first, and the birefringence is their spread.", "Tensors have x along a and y in the plane of a and b, and a Born tensor is that of the atom at its site's listed position, with a row for each direction of the field. An element's sites are numbered in the structure's order.", "The listed frequencies are harmonic, at Γ and transverse, with each degenerate set given once. Stability away from Γ wasn't calculated.", "The remaining notes are on the crystal's structure and ground state.", "The gap in r²SCAN is typically 20 to 30% too narrow, by our tests."], "structure": {"cell": {"a": 5.623, "b": 5.815, "c": 6.728, "alpha": 76.57, "beta": 75.97, "gamma": 87.93}, "sites": [["Zn", "2i", 0.0217, 0.2339, 0.3127], ["Zn", "2i", 0.3929, 0.7499, 0.9996], ["H", "2i", 0.4261, 0.4046, 0.3121], ["As", "2i", 0.1687, 0.2539, 0.7748], ["O", "2i", 0.045, 0.7523, 0.996], ["O", "2i", 0.0553, 0.1115, 0.6242], ["O", "2i", 0.2384, 0.5349, 0.6414], ["O", "2i", 0.3526, 0.3906, 0.1983], ["O", "2i", 0.4231, 0.1171, 0.8332]], "relaxed_in": "r²SCAN", "starting_structure": "a measured one from the Crystallography Open Database"}, "values": {"static_permittivity": 8.37, "electronic_permittivity": 3.17, "ionic_permittivity": 5.2, "refractive_index": 1.78, "principal_refractive_indices": [1.741, 1.799, 1.804], "birefringence": 0.063, "reflectance_below_the_gap": 0.079, "electronic_polarisability_Å3_per_formula_unit": 10.4, "static_permittivity_tensor": [[7.09, 0.07, 1.04], [0.07, 8.88, -0.3], [1.04, -0.3, 9.15]], "electronic_permittivity_tensor": [[3.19, 0.02, 0.1], [0.02, 3.23, -0.02], [0.1, -0.02, 3.09]], "born_charges_e": [{"site": "Zn1", "mean": 2.33, "tensor": [[2.0, 0.15, 0.18], [-0.04, 2.45, 0.07], [0.34, -0.08, 2.54]]}, {"site": "Zn2", "mean": 2.18, "tensor": [[2.47, -0.04, 0.25], [-0.09, 2.36, -0.19], [-0.1, -0.09, 1.7]]}, {"site": "H", "mean": 0.5, "tensor": [[0.67, 0.11, 0.08], [0.19, 0.32, 0.09], [-0.01, 0.06, 0.5]]}, {"site": "As", "mean": 3.39, "tensor": [[3.39, -0.11, -0.02], [0.16, 3.46, -0.07], [0.23, 0.01, 3.32]]}, {"site": "O1", "mean": -1.69, "tensor": [[-1.78, 0.06, 0.32], [0.06, -1.3, -0.15], [0.32, -0.1, -1.99]]}, {"site": "O2", "mean": -1.81, "tensor": [[-1.36, -0.5, -0.43], [-0.49, -2.02, -0.27], [-0.58, -0.32, -2.05]]}, {"site": "O3", "mean": -1.65, "tensor": [[-1.46, 0.13, 0.03], [0.1, -2.13, 0.28], [-0.03, 0.21, -1.36]]}, {"site": "O4", "mean": -1.51, "tensor": [[-1.68, -0.1, 0.16], [-0.07, -1.45, -0.01], [0.29, 0.05, -1.41]]}, {"site": "O5", "mean": -1.73, "tensor": [[-2.24, 0.29, -0.55], [0.18, -1.7, 0.26], [-0.46, 0.26, -1.25]]}], "infrared_active_frequencies_cm-1": [85, 127, 145, 163, 176, 201, 230, 266, 289, 304, 314, 372, 426, 442, 467, 479, 510, 773, 779, 790, 812, 860, 955, 3591], "permittivity_that_each_adds": [0.2, 0.42, 0.95, 0.38, 0.49, 0.64, 0.17, 0.05, 0.04, 0.15, 0.28, 0.16, 0.25, 0.08, 0.15, 0.13, 0.11, 0.16, 0.08, 0.16, 0.01, 0.09, 0.03, 0.01], "other_optical_frequencies_cm-1": [87, 98, 116, 120, 137, 170, 172, 187, 230, 238, 277, 283, 310, 361, 384, 413, 464, 483, 495, 509, 780, 806, 828, 840, 870, 922, 3601], "highest_polar_longitudinal_frequency_cm-1": 3602}, "measured": ["Measured on Zn2AsHO5 (Pnnm): highest zone-centre phonon 3540 cm⁻¹ (powder, FTIR transmission).", "Measured: refractive index 1.771 (paradamite, at 589 nm).", "Measured on Zn2AsO4(OH) (adamite, Pnnm): size of the birefringence 0.049 (at 589 nm)."], "ground_state": {"method": "r²SCAN", "program": "dft", "energy_above_hull_meV_per_atom": 0, "magnetic_order": "none"}, "notes_on_the_results": {"notes": ["Of the 5.20 that the ions add to the mean permittivity, 0.95 comes from the vibration at 145 cm⁻¹ (kinetic energy 49% Zn, 28% O and 23% As), 0.64 from that at 201 cm⁻¹ (56% O and 34% Zn) and 0.49 from that at 176 cm⁻¹ (66% O and 28% Zn). The lowest vibration that adds 0.1 or more is at 85 cm⁻¹ (65% Zn and 27% O), and adds 0.20. The polar vibrations' mean frequency, weighted by what each adds and taken over inverse squares, is 180 cm⁻¹.", "The lowest optical vibration's kinetic energy is 65% Zn and 27% O, and the highest one's 94% H.", "The structure's symmetry forbids piezoelectricity."], "on_the_method": {"known_error": "In our tests against measurements, in r²SCAN, electronic permittivities of main-group and closed-shell compounds were typically 4% too high (65 crystals), and static ones under 20 were 4% off (85, mostly measured at room temperature), but no tested crystal was molecular or hydrogen-bonded."}}, "run_times": {"this_property": ["r²SCAN DFPT Γ-point phonons, permittivity and Born charges with their ground state (18 atoms, 48 k-points, further k-points of its own for the field's response): 31 s on 16 vCPUs (AMD EPYC)."]}}